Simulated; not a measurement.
{"formula": "Pb2ScTaO6", "space_group": "Fm-3m", "property": "infrared spectrum", "method": {"name": "r²SCAN, from the harmonic vibrations at Γ and the Born charges", "program": "dft", "known_error": "In our tests of r²SCAN on 200 measured infrared and Raman lines of 41 crystals, half of the frequencies were within 1.6% and nine in ten within 7%, soft ones worst, but no intensity was compared with a measurement."}, "notes": ["By symmetry, the optical modes are A1g + Eg + 2T2g, seen in Raman spectra alone; 4T1u, seen in infrared spectra alone; and T1g + T2u, seen in neither.", "Only a few kinds of bond are examined in naming a mode's motion, so it may also stretch others.", "The lines are at their harmonic, transverse frequencies, and a negative one is imaginary. Stability away from Γ wasn't calculated. Intensities are areas, averaged over directions and for a mole of the formula as it's written. A relative one has the largest as 100, and is null where symmetry forbids the line. Only the main shares of the kinetic energy are given.", "The values leave out spin–orbit coupling.", "The remaining notes are on the crystal's structure and ground state.", "A real form can lie above another if it is made at high pressure or temperature. DFT can also misrank two forms, as r²SCAN puts rutile above anatase, and hcp Co above bcc.", "In a wide-gap oxide of Ti, V, Nb, Ta, Mo or W, the gap in r²SCAN is typically 0 to 15% below the measured edge of absorption, by our tests.", "With spin–orbit coupling a gap in r²SCAN is usually too narrow, so it needn't be nearer the real one than the gap without."], "caution": "Some of these results are doubtful; see the notes after them.", "values": {"infrared_active_lines": 4, "strongest_line_cm-1": null, "as_calculated_for_the_unstable_structure": {"strongest_line_cm-1": null, "its_intensity_km_per_mol": null, "total_intensity_km_per_mol": 15155, "highest_polar_longitudinal_frequency_cm-1": 698, "lines": [{"frequency_cm-1": -151, "symmetry": "T1g", "relative_intensity": null, "raman_active": false, "kinetic_energy": "O 100%"}, {"frequency_cm-1": -104, "symmetry": "T1u", "relative_intensity": 100, "raman_active": false, "kinetic_energy": "O 57%, Pb 34%"}, {"frequency_cm-1": -17, "symmetry": "T2g", "relative_intensity": null, "raman_active": true, "kinetic_energy": "Pb 98%"}, {"frequency_cm-1": 171, "symmetry": "T2u", "relative_intensity": null, "raman_active": false, "kinetic_energy": "O 100%"}, {"frequency_cm-1": 180, "symmetry": "T1u", "relative_intensity": 95, "raman_active": false, "kinetic_energy": "Ta 47%, O 32%"}, {"frequency_cm-1": 325, "symmetry": "T1u", "relative_intensity": 8, "raman_active": false, "kinetic_energy": "Sc 82%, Ta 18%"}, {"frequency_cm-1": 350, "symmetry": "T2g", "relative_intensity": null, "raman_active": true, "kinetic_energy": "O 98%"}, {"frequency_cm-1": 562, "symmetry": "T1u", "relative_intensity": 89, "raman_active": false, "kinetic_energy": "O 98%", "motion": "stretches Ta–O and Sc–O"}, {"frequency_cm-1": 593, "symmetry": "Eg", "relative_intensity": null, "raman_active": true, "kinetic_energy": "O 100%", "motion": "stretches Ta–O and Sc–O"}, {"frequency_cm-1": 855, "symmetry": "A1g", "relative_intensity": null, "raman_active": true, "kinetic_energy": "O 100%", "motion": "stretches Ta–O and Sc–O"}]}}, "structure": {"cell": {"a": 8.132}, "sites": [["Pb", "8c", 0.25, 0.25, 0.25], ["Sc", "4a", 0, 0, 0], ["Ta", "4b", 0.5, 0.5, 0.5], ["O", "24e", 0.2563, 0, 0]], "relaxed_in": "r²SCAN", "starting_structure": "a calculated one from the Materials Project"}, "measured": ["The measured highest Raman-active phonon that isn't an LO mode is 830 cm⁻¹, by Raman scattering, on a single crystal (quoted by Spencer, thesis, 2016).", "A measured frequency includes anharmonicity, which a harmonic one leaves out, and a mode that the measurement doesn't see can lie higher."], "ground_state": {"method": "r²SCAN", "program": "dft", "energy_above_hull_meV_per_atom": 37, "magnetic_order": "none"}, "notes_on_the_results": {"notes": ["The mode at 104i cm⁻¹ would give the strongest line if its frequency were real. The second strongest line, at 180 cm⁻¹, is 95% as strong as the strongest, so a small error could make them change places. No line or strength counts as a value, since the structure is unstable.", "The Born charges, as means over directions and each element's atoms, are 3.86 for Pb, 4.79 for Sc, 6.75 for Ta and −3.21 for O. A line's dipole needn't follow from the mean Born charges, since their principal values run from −4.68 to −2.48 for O.", "An imaginary frequency means that in r²SCAN the crystal would distort along that vibration. Moving the atoms along the vibration at 151i cm⁻¹ would lower the space group to I4/m, R-3 or C2/m, or further, depending on how its components are combined.", "The remaining notes are on the crystal's structure and ground state.", "Another structure of this formula, one from our own calculations in space group R3, lies 25 meV per atom below the crystal."]}, "run_times": {"this_property": ["r²SCAN DFPT Γ-point phonons, permittivity and Born charges with their ground state (10 atoms, 4×4×4 k-mesh, further k-points of its own for the field's response): 30 s on 4 vCPUs (Intel Xeon 6975P-C)."]}}